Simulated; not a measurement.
{"formula": "CuS3I", "space_group": "P1", "property": "spin–orbit splittings at the band edges", "method": {"name": "r²SCAN with spin–orbit coupling", "program": "dft", "known_error": "In our tests on 11 semiconductors with no atom heavier than tellurium, r²SCAN's split-off energies were typically 5% under the measured ones (in Carrier and Wei, arXiv:cond-mat/0403409), while its gaps are usually too narrow, and its spin splittings have had only one test against measurement (Sakano et al., arXiv:1205.3005)."}, "notes": ["The bands, and so the gap, were made self-consistent with spin–orbit coupling, with no atom moved.", "Coordinates of k are in the reciprocal axes of the conventional cell.", "The remaining notes are on the crystal's structure and ground state.", "r²SCAN binds monovalent Cu in halides too weakly against divalent Cu and the metal, by 0.3 to 0.5 eV for each Cu atom in our tests against measurement. So it makes the real CuCl, CuBr and CuI unstable, and halides with less Cu too stable.", "r²SCAN+rVV10 puts Cu's and Ag's filled d levels too high, so such a compound's gap is typically 0.6 to 1.1 eV too narrow, and can close."], "values": {"r²SCAN_gap_without_the_coupling_eV": 1.55, "r²SCAN_gap_with_the_coupling_eV": 1.47, "valence_top_at": "near k = (0.04, 0.08, −0.37)", "conduction_bottom_at": "near k = (0.5, 0.27, 0.19)", "valence_spin_splitting_meV": 44, "valence_spin_splitting_coefficient_α_eV_Å": 0.19, "conduction_spin_splitting_meV": 15}, "structure": {"cell": {"a": 4.341, "b": 5.145, "c": 6.299, "alpha": 87.62, "beta": 75.12, "gamma": 70.79}, "sites": [["Cu", "1a", 0, 0, 0], ["S", "1a", 0.1983, 0.566, 0.1309], ["S", "1a", 0.4187, 0.5902, 0.3754], ["S", "1a", 0.9061, 0.3066, 0.2697], ["I", "1a", 0.6193, 0.9432, 0.7662]], "relaxed_in": "r²SCAN+rVV10", "starting_structure": "a calculated one from the Alexandria database"}, "ground_state": {"method": "r²SCAN+rVV10", "program": "dft", "energy_above_hull_meV_per_atom": 79, "magnetic_order": "none"}, "notes_on_the_results": {"notes": ["Without the coupling, neither edge is a threefold level that lies clear of the other bands, so no split-off energy is given.", "Spins at the valence edge: the band's two branches lie 44 meV apart. The edge lies 0.158 Å⁻¹ from the zone-boundary point k = (0, 0, 0.5), where time reversal makes them meet, and 18 meV higher than the band there. Near that point they part by 2αk, with a linear coefficient α of 0.19 eV Å roughly along [0 1 3], 0.13 roughly along [3 0 −1], and next to nothing at right angles to both. The spins mix Rashba's pattern with a radial one. Their component along any one axis makes up at most 66% of their squared length, with each direction of k weighted by its splitting squared. Rashba's pattern makes up 24% of the spins' squared length, with the same weights.", "Spins at the conduction edge: the band's two branches lie 15 meV apart, with their spins along [0 0 1]. The edge is a valley away from the k-points at which time reversal makes them meet, so it has no linear coefficient. Of such points the band comes nearest to the edge at the zone-boundary point k = (0.5, 0.5, 0.5), 111 meV higher, near which its branches part by 2αk, with α of 0.15 eV Å roughly along [3 2 −1], 0.06 roughly along [3 −2 0], and next to nothing at right angles to both."]}, "run_times": {"this_property": ["r²SCAN single point, 2 runs (5 atoms): 6 s (80 k-points) and 17 s (315 k-points) on 4 vCPUs (Intel Xeon).", "r²SCAN single point with band energies, 3 runs (5 atoms, 80 k-points): from 7 s (bands at 15 k-points) to 15 s (bands at 246 k-points) on 4 vCPUs (Intel Xeon), summing to 33 s.", "r²SCAN+SOC single point with band energies (5 atoms, 80 k-points, with a search for the band edges over many further k-points): 26 s on 16 vCPUs (Intel Xeon).", "Together these used 11 vCPU-minutes."]}}